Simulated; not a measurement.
{"formula": "Zr2FeRh", "space_group": "Fm-3m", "property": "magnetic ground state among collinear orders", "method": {"name": "r²SCAN", "program": "dft", "known_error": "On metals of V to Ni other than oxides and halides in our tests, it told rightly whether a magnet has a net moment or is an antiferromagnet in 82 of 96, made strong magnets' net moments 14% too large on average, and gave moments to 13 of 22 that have no magnetic order. Its competing phases and elements may have used any of our builds. Put on one zero, their energies agreed within 0.13 meV per atom in nine of ten, but about one magnetic run in fifty ended in another state."}, "notes": ["The moments are spins alone, and a site's is that within a sphere whose radius is about 0.4 of its atom's shortest bond.", "The polarisation is averaged over about 0.1 eV.", "Moments that are too large can reverse the polarisation's sign, as they do in iron.", "r²SCAN puts the magnetic metals Cr, Fe and Co too low in energy beside many of their compounds, so one that has been made can seem unstable, most of all where that element is among its competing phases.", "In our tests r²SCAN made most magnetic metals' net moments too large, a few by over half. A weak moment can be several times too large, and even a large one may not be real."], "caution": "Some of these results are doubtful; see the notes after them.", "structure": {"cell": {"a": 6.501}, "sites": [["Zr", "8c", 0.25, 0.25, 0.25], ["Fe", "4a", 0, 0, 0], ["Rh", "4b", 0.5, 0.5, 0.5]], "relaxed_in": "r²SCAN", "starting_structure": "a calculated one from the Alexandria database"}, "values": {"magnetic_order": "ferromagnetic", "kind_of_order_is_decided_in_this_method": true, "net_moment_μB_per_formula_unit": 1.07, "magnetisation_T": 0.18, "site_moments_μB": {"Zr": -0.29, "Fe": 1.92, "Rh": 0.3}, "spin_polarisation_at_fermi_level_percent": 61, "list_of_orders": [{"order": "parallel spins", "energy_meV_per_magnetic_atom": 0}, {"order": "spins opposed in 2/3 of the Fe–Fe pairs at 4.60 Å and none at 6.50 Å", "energy_meV_per_magnetic_atom": 5.1}, {"order": "spins opposed in 1/3 of the Fe–Fe pairs at 4.60 Å and 1/3 at 6.50 Å", "energy_meV_per_magnetic_atom": 55}, {"order": "spins opposed in 2/3 of the Fe–Fe pairs at 4.60 Å and 1/3 at 6.50 Å", "energy_meV_per_magnetic_atom": 66}]}, "ground_state": {"method": "r²SCAN", "program": "dft", "energy_above_hull_meV_per_atom": 74}, "notes_on_the_results": {"notes": ["By their coarse meshes of k-points, the list's energies can be several meV off.", "The opposed moments on Zr are too small to count in the order's name, and over 0.5 μB they would make it ferrimagnetic.", "This is the lowest state found from nine collinear starts. The list's distances and energies, per Fe, are from rougher runs with fewer k-points, on the structure relaxed from parallel spins. With the two compared states relaxed and with the full k-points, the best other state lies 9.9 meV per Fe higher. The list leaves out further states, from +143 up."]}}